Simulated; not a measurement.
{"formula": "Ge5Te4S", "space_group": "Imm2", "property": "surface energy and band edges", "of": {"face": "(1 2 1)", "terminations": ["Ge, with Te at 0.16 Å, Ge at 0.35 Å and S at 0.79 Å beneath it as cut", "Te, with Ge at 0.21 Å, Te at 0.61 Å, Ge at 0.79 Å and Te at 1.18 Å beneath it as cut"]}, "method": {"name": "r²SCAN+rVV10 on a slab", "program": "dft"}, "notes": ["The cut breaks 11.3 Ge–Te (2.77 to 3.20 Å) and 1.1 Ge–S (2.54 Å) bonds per nm², for the two new faces together.", "The slab's two sides differ, so its energy and stress are their means, and any pair of numbers is in the order of the terminations.", "The slab is bare and stoichiometric. A learned potential (PET-OMat) chose its cut.", "The values leave out spin–orbit coupling."], "caution": "Some of these results are doubtful; see the notes after them.", "structure": {"cell": {"a": 4.07, "b": 29.217, "c": 4.345}, "sites": [["Ge", "2a", 0, 0, 0], ["Ge", "4d", 0, 0.2, 0.0633], ["Ge", "4d", 0, 0.4055, 0.0676], ["Te", "4d", 0, 0.099, 0.1328], ["Te", "4d", 0, 0.3021, 0.1307], ["S", "2b", 0, 0.5, 0.1501]], "relaxed_in": "r²SCAN+rVV10", "starting_structure": "a calculated one from the Alexandria database", "slab": {"atoms": 60, "thickness_A": 17.5, "surface_cell": {"a": 5.95, "b": 14.91, "gamma": 90.7}}}, "values": {"mean_surface_energy_J_per_m2": null, "ionisation_energy_eV": null, "electron_affinity_eV": null}, "ground_state": {"method": "r²SCAN+rVV10", "program": "dft", "energy_above_hull_meV_per_atom": 73, "magnetic_order": "none"}, "notes_on_the_results": {"notes": ["As cut, the slab seems to have an electric field inside, from a polar cut or from charge that passes between its sides, and it wasn't relaxed. Another termination of this face needn't have one. Such a field tilts a slab's levels, and makes its energy depend on its thickness. So its figures are unreliable, and none is given as a value.", "The remaining notes are on the crystal's structure and ground state.", "In r²SCAN+rVV10, a gap as narrow as this crystal's is often half the real one, or less."], "on_the_method": {"known_error": "None applies, since it gives no value."}}, "run_times": {"this_property": ["The learned potential PET-OMat, first guess at the structure, which DFT may not use (10 atoms): 8 s on 4 vCPUs (Intel Xeon).", "The learned potential PET-OMat, screening and relaxations of candidate slabs, 5 runs (at most 128 atoms): from 59 s (1 face) to 4.4 min (14 faces) on 16 vCPUs (AMD EPYC), summing to 11 min.", "r²SCAN+rVV10 single point, 25 runs: from 11 s (10 atoms, 119 k-points) to 8.2 min (120 atoms, 20 k-points, cell with vacuum) on 16 vCPUs (AMD EPYC), summing to 42 min.", "r²SCAN+rVV10 single point, 5 runs (10 atoms): from 10 s (16 k-points, cell with vacuum) to 33 s (120 k-points) on 4 vCPUs (AMD EPYC), summing to 86 s.", "r²SCAN+rVV10 single point, 6 runs: from 12 s (10 atoms, 49 k-points, cell with vacuum) to 1.9 min (10 atoms, 120 k-points) on 4 vCPUs, summing to 5.7 min.", "r²SCAN+rVV10 relaxation in a fixed cell, 2 runs (10 atoms, 36 k-points, cell with vacuum): 27 s (8 steps) and 44 s (6 steps) on 4 vCPUs.", "r²SCAN+rVV10 relaxation in a fixed cell, 6 runs (cell with vacuum): from 12 s (10 atoms, 36 k-points, 6 steps) to 2.1 min (90 atoms, 6 k-points, 8 steps) on 16 vCPUs (AMD EPYC), summing to 4.8 min.", "r²SCAN+rVV10 single point with band energies, 4 runs (cell with vacuum): from 29 s (20 atoms, 49 k-points, bands at 39 k-points) to 3.4 min (90 atoms, 7 k-points, bands at 15 k-points) on 16 vCPUs (AMD EPYC), summing to 4.9 min.", "r²SCAN+rVV10 single point with band energies (10 atoms, 81 k-points, bands at 1 k-point): 13 s on 4 vCPUs (AMD EPYC).", "HSE06 single point with band energies (10 atoms, 81 k-points, bands at 6 k-points): 3.6 min on 16 vCPUs (Intel Xeon).", "HSE06 single point, 4 runs (cell with vacuum): from 18 s (10 atoms, 16 k-points) to 4.4 min (60 atoms, 4 k-points) on 16 vCPUs (AMD EPYC), summing to 5.5 min.", "Together these used 20 vCPU-hours.", "These runs were for 10 cuts of its faces together."]}}